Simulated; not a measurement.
{"formula": "La3Ni2Pt2Ge4", "space_group": "Immm", "property": "vacancy", "of": {"defect": "Pt vacancy", "charge": 0}, "method": {"name": "r²SCAN supercell, relaxed in a fixed cell", "program": "dft", "known_error": "In 25 pure metals the vacancy's energy was 0.3 eV from the measured one on average and up to 1.1 eV off; no alloy or metallic compound was checked, and of magnetic compounds only two oxides, whose O vacancies were 0.3 and 0.9 eV too high."}, "notes": ["It is in a supercell of 55 atoms that repeats every 9.5 Å.", "In the compound the chemical potential of Pt is at most its element's, and wherever it is lower, the vacancy costs less by as much.", "The values leave out spin–orbit coupling."], "structure": {"cell": {"a": 4.203, "b": 4.325, "c": 24.58}, "sites": [["La", "2a", 0, 0, 0], ["La", "4j", 0.5, 0, 0.3479], ["Ni", "4i", 0, 0, 0.2493], ["Pt", "4j", 0.5, 0, 0.1009], ["Ge", "4i", 0, 0, 0.4489], ["Ge", "4j", 0.5, 0, 0.2042]], "relaxed_in": "r²SCAN", "starting_structure": "a calculated one from the Open Quantum Materials Database"}, "values": {"formation_energy_with_its_atom_put_in_its_element_eV": 1.99, "the_same_with_no_atom_moved_eV": 2.09, "element_as": "fcc Pt (space group Fm-3m)", "change_of_net_moment_muB": 0.0}, "ground_state": {"method": "r²SCAN", "program": "dft", "energy_above_hull_meV_per_atom": 9, "magnetic_order": "none"}, "notes_on_the_results": {"notes": ["Relaxing moves the nearest atoms: 3 Ge by between 0.06 Å inwards and 0.12 Å outwards.", "The vacancy is set against the supercell relaxed without it, which lies 0.02 eV under the undistorted crystal. A learned potential (PET-OMat) gave DFT its first guess, and found no other low minimum by pushing the atoms around this vacancy."]}, "run_times": {"this_property": ["The learned potential PET-OMat, relaxations of a supercell with a vacancy (54 atoms, 1 defect position): 41 s on 16 vCPUs (AMD EPYC).", "r²SCAN relaxation in a fixed cell, 2 runs (18 k-points): 2.0 min (55 atoms, 4 steps) and 2.5 min (54 atoms, 7 steps) on 16 vCPUs (Intel Xeon).", "r²SCAN single point, 6 runs: from 75 s (54 atoms, 18 k-points) to 8.0 min (54 atoms, 144 k-points) on 16 vCPUs (Intel Xeon), summing to 24 min.", "r²SCAN single point (11 atoms, 90 k-points): 46 s on 4 vCPUs (Intel Xeon).", "Together these used 8.0 vCPU-hours.", "Its runs, timed or not, include those on the perfect crystal, but not any shared ones behind its element's energy."]}}